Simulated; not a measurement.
{"material": "amorphous SiO₂/largely crystalline HfO₂ with an oxide layer of 75% Lu and 25% Pm", "family": "dipole layers between amorphous silica and largely crystalline hafnia", "design": {"dopant": "Pm", "codopant": "Lu", "share": 75}, "added_cations_1e14_per_cm2": {"Lu": 5.44, "Pm": 1.81}, "method": "Learned potentials made this structure. NEP89 quenched the two films, and PET-MAD relaxed them, and then, with every mass set to 25 u, melted the middle of the stack at 5000 K, held it at 3200 K for 4.5 ps, cooled it to 1400 K in 9 ps and then to 100 K, and relaxed it. r²SCAN in our DFT code at 500 eV (PAW, Γ point, dipole correction) then relaxed it for up to 12 steps, towards 0.12 eV/Å. Atoms tagged 0 stayed where the potentials put them, and those tagged 2 moved as one body. The undoped stacks' and crystalline oxides' values were calculated beforehand in our DFT code, with the same PAW files. A threshold shift is the vacuum step of a blank, which is the same stack with a layer of HfO₂, less this stack's. The learned potential is poor for open 4f shells, so it melted La in place of Pm, and only the DFT relaxation tells the two apart. There Pm is trivalent, with its 4f electrons held in the core, so their levels are left out of the gap.", "check_against_measurements": "This method missed its check: for six elements, differences between mean shifts were 0.32 V off, where 0.25 was allowed and predicting no change gives 0.44. That supports a large change's direction, and not its size. The other quantities are unchecked. No measured shift was compared for Lu. No measured shift was compared for Pm.", "limits": "There is no silicon channel, gate metal or fixed charge, and the layer was put at the interface by hand. The potentials have no explicit long-range electrostatics. PET-MAD's energies favour large dipoles more than r²SCAN's do, so it probably exaggerates differences between layers. The slab's free faces can set its gap. The melt's height is fixed by an assumed volume for each oxide, which the added thickness mostly repeats.", "note": "This is one small glass. Its step scatters from glass to glass by 0.6 to 1.2 V, depending on the layer, so only the mean of many is a prediction. A state's shares are as our DFT code divides it among the atoms, and another division would give other shares.", "caution": "Some of these results are doubtful; see the notes after them.", "zero_of_the_shifts": "The blank only adds HfO₂ to HfO₂, which should shift nothing, yet its vacuum step lies 0.26 ± 0.05 V from that of the stack with no layer, for an unknown cause. So the zero of these shifts is unsure by about that much, and those from the blank were mostly more negative than the measured ones.", "threshold_shift_of_all_cells_V": {"mean": -0.288, "standard_error": 0.068, "cells": 128, "mean_from_the_stack_with_no_layer": -0.024}, "r2SCAN": {"vacuum_step_hafnia_less_silica_eV": -0.945, "slab_gap_eV": 4.066, "highest_filled_state_shares": {"O": 0.94, "Si": 0.0, "Hf": 0.05, "Pm": 0.0, "Lu": 0.01}, "lowest_empty_state_shares": {"O": 0.42, "Si": 0.0, "Hf": 0.56, "Pm": 0.01, "Lu": 0.0}, "threshold_shift_V": -0.332, "largest_force_left_eV_per_angstrom": 0.119, "dopants": {"Lu": {"effective_coordination_number": 5.06, "oxygen_bond_angstrom": 2.184, "share_of_its_oxygens_on_Si": 0.35, "share_of_its_oxygens_on_Hf": 0.7}, "Pm": {"effective_coordination_number": 4.79, "oxygen_bond_angstrom": 2.353, "share_of_its_oxygens_on_Si": 0.0, "share_of_its_oxygens_on_Hf": 1.0}}, "Si_O_Si_bridges": 42, "oxygens_on_one_Si": 12, "O_O_bonds": 0}, "structure_from_the_learned_potentials": {"cell_angstrom": [10.5, 10.5, 29.0], "elements": "O O O O O O Si O Si Si Si O O O O O Si Si Si O O O O O O Si Si Si O O O Si O O O O Si O O O O Si O O O O Si Si O O Si Si O O Si O O O O O Si Si Si Si O O O Si O O O Si O O Hf O O Hf Hf Hf O O O Hf O O O O Hf O O O Hf O O Hf O O O O Hf O Hf O O Hf O O O O O O Hf Hf Hf O Hf Hf O O O Hf Hf O Hf O O O Hf O Hf O O O O O O O O Hf Hf O O Hf O Pm O O O Pm Lu O Lu Lu O O Lu O Lu Lu O O O O", "tags": "01000110010010111010110110011101111010000110111101110000110000011010101022221112112112212212212122211122122221112211111112221112121121212122221111111111111111111111", "positions_angstrom": [[2.609, 7.785, 8.106], [7.396, 5.372, 11.184], [5.663, 5.964, 8.323], [4.306, 8.141, 6.158], [8.296, 1.01, 5.994], [7.456, 8.157, 11.713], [9.4, 2.326, 11.055], [8.242, 5.737, 7.318], [5.286, 4.387, 8.256], [0.564, 6.252, 11.027], [10.488, 8.053, 6.272], [6.395, 3.799, 7.247], [2.661, 1.85, 11.662], [2.153, 3.563, 5.538], [5.659, 3.854, 9.784], [1.048, 9.636, 9.421], [5.145, 4.69, 13.579], [8.825, 5.439, 5.831], [1.276, 8.131, 8.964], [3.838, 4.085, 7.594], [4.212, 1.448, 9.47], [5.693, 6.211, 13.173], [0.274, 1.742, 5.827], [7.788, 2.7, 11.083], [0.984, 4.605, 17.642], [6.728, 1.001, 6.324], [0.624, 3.317, 6.072], [4.992, 7.696, 13.358], [7.946, 7.143, 9.409], [10.037, 3.165, 9.851], [6.477, 1.127, 7.952], [5.424, 0.444, 9.005], [1.204, 5.546, 12.308], [6.242, 10.239, 10.214], [5.923, 3.699, 12.502], [6.797, 8.0, 7.342], [0.802, 3.919, 9.198], [1.538, 8.068, 5.754], [9.853, 0.628, 8.022], [2.889, 5.972, 6.082], [6.051, 10.086, 5.9], [2.161, 9.741, 16.948], [1.568, 1.477, 9.161], [4.785, 4.361, 5.178], [4.974, 8.508, 11.944], [2.292, 3.647, 9.878], [2.792, 2.032, 10.093], [0.275, 0.517, 9.328], [9.567, 6.902, 5.534], [0.44, 5.428, 9.641], [6.3, 9.384, 11.571], [8.05, 6.842, 10.952], [9.976, 4.324, 5.502], [4.895, 9.647, 8.222], [7.15, 6.618, 8.135], [6.222, 2.207, 5.34], [1.289, 9.373, 15.654], [1.386, 7.506, 10.46], [7.487, 4.775, 5.068], [0.604, 3.731, 7.626], [3.409, 4.463, 6.06], [5.507, 8.925, 6.904], [6.265, 3.812, 5.627], [6.671, 3.904, 11.074], [2.75, 6.658, 16.355], [0.049, 7.833, 7.923], [10.021, 2.782, 12.468], [2.859, 7.511, 6.522], [9.556, 6.73, 11.556], [9.984, 9.557, 5.922], [9.808, 0.799, 10.621], [9.77, 0.587, 6.415], [8.843, 3.641, 21.918], [1.85, 8.892, 21.924], [7.093, 10.306, 22.403], [3.593, 1.246, 23.932], [0.257, 2.636, 19.508], [7.175, 10.226, 14.51], [1.747, 4.287, 19.571], [5.345, 2.393, 23.506], [0.336, 7.794, 20.451], [7.55, 6.634, 16.251], [3.598, 8.937, 23.883], [10.249, 4.124, 16.063], [6.815, 7.068, 20.066], [1.846, 6.17, 22.115], [7.096, 6.496, 23.927], [6.257, 8.88, 17.61], [7.095, 5.056, 22.401], [1.846, 3.642, 21.92], [5.762, 3.906, 18.289], [5.348, 3.639, 21.919], [3.594, 10.305, 22.406], [0.209, 10.484, 20.317], [8.845, 8.89, 21.921], [5.381, 5.682, 19.47], [0.096, 6.496, 23.929], [5.343, 0.918, 22.117], [7.095, 1.247, 23.927], [8.608, 4.268, 17.629], [1.074, 6.705, 17.404], [8.513, 4.5, 14.92], [8.844, 2.393, 23.502], [3.596, 3.688, 23.877], [3.707, 4.891, 20.306], [1.847, 7.641, 23.507], [1.845, 0.92, 22.116], [0.094, 1.248, 23.93], [3.597, 6.494, 23.928], [9.575, 7.03, 18.104], [7.198, 4.735, 20.292], [2.002, 6.301, 19.148], [0.095, 10.307, 22.405], [3.595, 5.056, 22.401], [9.121, 7.173, 20.121], [8.606, 8.843, 15.318], [6.76, 4.801, 16.711], [2.284, 8.166, 19.989], [6.724, 0.019, 20.303], [4.268, 7.616, 19.629], [6.85, 1.478, 15.174], [5.346, 7.642, 23.503], [1.845, 2.393, 23.505], [0.094, 8.938, 23.88], [5.971, 8.776, 19.62], [5.446, 6.206, 17.544], [9.832, 2.256, 15.648], [8.845, 0.917, 22.115], [1.709, 1.071, 19.495], [5.343, 8.89, 21.918], [8.203, 8.36, 17.278], [3.741, 9.646, 16.866], [5.346, 6.168, 22.112], [10.338, 5.118, 20.284], [7.092, 8.939, 23.877], [8.94, 0.426, 13.893], [7.095, 3.69, 23.879], [7.776, 2.14, 19.377], [0.092, 3.689, 23.876], [0.095, 5.057, 22.402], [8.846, 7.642, 23.506], [8.846, 6.169, 22.115], [2.961, 2.612, 19.383], [8.878, 3.726, 19.558], [1.652, 8.649, 18.13], [5.439, 2.221, 19.772], [9.038, 10.265, 17.398], [6.551, 10.481, 12.681], [3.554, 4.572, 13.434], [8.589, 6.725, 14.276], [1.693, 3.427, 12.728], [1.244, 3.985, 14.704], [10.122, 0.151, 15.654], [2.113, 6.013, 14.418], [3.229, 10.213, 20.165], [5.688, 4.428, 15.072], [4.614, 7.831, 16.323], [8.232, 8.803, 19.314], [8.362, 2.484, 14.09], [8.818, 0.332, 19.423], [3.588, 7.532, 14.066], [1.57, 0.649, 17.559], [5.922, 8.438, 14.504], [0.118, 6.26, 15.524]]}, "structure_after_r2SCAN": {"cell_angstrom": [10.5, 10.5, 29.0], "elements": "O O O O O O Si O Si Si Si O O O O O Si Si Si O O O O O O Si Si Si O O O Si O O O O Si O O O O Si O O O O Si Si O O Si Si O O Si O O O O O Si Si Si Si O O O Si O O O Si O O Hf O O Hf Hf Hf O O O Hf O O O O Hf O O O Hf O O Hf O O O O Hf O Hf O O Hf O O O O O O Hf Hf Hf O Hf Hf O O O Hf Hf O Hf O O O Hf O Hf O O O O O O O O Hf Hf O O Hf O Pm O O O Pm Lu O Lu Lu O O Lu O Lu Lu O O O O", "tags": "01000110010010111010110110011101111010000110111101110000110000011010101022221112112112212212212122211122122221112211111112221112121121212122221111111111111111111111", "positions_angstrom": [[2.609, 7.785, 8.106], [7.381, 5.33, 11.196], [5.663, 5.964, 8.323], [4.306, 8.141, 6.158], [8.296, 1.01, 5.994], [7.406, 8.122, 11.729], [9.357, 2.277, 11.035], [8.242, 5.737, 7.318], [5.286, 4.387, 8.256], [0.511, 6.211, 11.049], [10.488, 8.053, 6.272], [6.395, 3.799, 7.247], [2.628, 1.788, 11.66], [2.153, 3.563, 5.538], [5.636, 3.843, 9.78], [1.018, 9.6, 9.461], [5.092, 4.623, 13.577], [8.825, 5.439, 5.831], [1.272, 8.111, 8.973], [3.838, 4.085, 7.594], [4.21, 1.436, 9.474], [5.645, 6.139, 13.166], [0.274, 1.742, 5.827], [7.748, 2.66, 11.047], [0.879, 4.514, 17.653], [6.728, 1.001, 6.324], [0.624, 3.317, 6.072], [4.935, 7.62, 13.341], [7.937, 7.111, 9.429], [10.006, 3.077, 9.808], [6.477, 1.127, 7.952], [5.426, 0.435, 9.013], [1.151, 5.475, 12.313], [6.23, 10.198, 10.215], [5.894, 3.647, 12.499], [6.797, 8.0, 7.342], [0.764, 3.879, 9.208], [1.538, 8.068, 5.754], [9.853, 0.628, 8.022], [2.889, 5.972, 6.082], [6.051, 10.086, 5.9], [2.036, 9.612, 16.953], [1.57, 1.426, 9.151], [4.785, 4.361, 5.178], [4.917, 8.428, 11.919], [2.252, 3.605, 9.892], [2.775, 1.993, 10.097], [0.261, 0.488, 9.337], [9.567, 6.902, 5.534], [0.348, 5.364, 9.682], [6.236, 9.336, 11.574], [8.015, 6.811, 10.978], [9.976, 4.324, 5.502], [4.895, 9.647, 8.222], [7.15, 6.618, 8.135], [6.222, 2.207, 5.34], [1.134, 9.213, 15.688], [1.359, 7.433, 10.448], [7.487, 4.775, 5.068], [0.604, 3.731, 7.626], [3.409, 4.463, 6.06], [5.507, 8.925, 6.904], [6.265, 3.812, 5.627], [6.642, 3.871, 11.073], [2.647, 6.571, 16.374], [0.049, 7.833, 7.923], [9.962, 2.743, 12.452], [2.859, 7.511, 6.522], [9.518, 6.709, 11.6], [9.984, 9.557, 5.922], [9.781, 0.749, 10.624], [9.77, 0.587, 6.415], [8.741, 3.564, 21.938], [1.748, 8.816, 21.945], [6.991, 10.229, 22.423], [3.491, 1.17, 23.952], [0.182, 2.563, 19.512], [7.095, 10.144, 14.507], [1.66, 4.188, 19.587], [5.243, 2.316, 23.526], [0.215, 7.714, 20.477], [7.432, 6.542, 16.257], [3.496, 8.861, 23.903], [10.158, 4.03, 16.059], [6.692, 7.003, 20.128], [1.744, 6.094, 22.135], [6.994, 6.42, 23.948], [6.137, 8.744, 17.619], [6.993, 4.979, 22.422], [1.744, 3.566, 21.941], [5.671, 3.811, 18.333], [5.246, 3.562, 21.939], [3.492, 10.228, 22.427], [0.117, 10.423, 20.333], [8.743, 8.813, 21.942], [5.28, 5.612, 19.497], [-0.006, 6.42, 23.95], [5.241, 0.842, 22.138], [6.993, 1.171, 23.948], [8.508, 4.17, 17.63], [0.97, 6.606, 17.428], [8.43, 4.419, 14.918], [8.742, 2.317, 23.523], [3.494, 3.611, 23.897], [3.619, 4.811, 20.33], [1.745, 7.565, 23.528], [1.743, 0.843, 22.137], [-0.008, 1.171, 23.95], [3.495, 6.418, 23.948], [9.47, 6.952, 18.113], [7.113, 4.663, 20.306], [1.889, 6.206, 19.177], [-0.007, 10.23, 22.426], [3.493, 4.979, 22.422], [9.007, 7.086, 20.138], [8.521, 8.741, 15.319], [6.656, 4.705, 16.74], [2.168, 8.067, 20.021], [6.589, -0.037, 20.309], [4.159, 7.533, 19.641], [6.78, 1.39, 15.188], [5.244, 7.566, 23.524], [1.743, 2.316, 23.526], [-0.008, 8.862, 23.901], [5.849, 8.702, 19.649], [5.349, 6.1, 17.568], [9.756, 2.169, 15.637], [8.743, 0.84, 22.135], [1.629, 0.979, 19.5], [5.241, 8.814, 21.939], [8.084, 8.269, 17.292], [3.606, 9.493, 16.798], [5.244, 6.091, 22.133], [10.241, 5.038, 20.307], [6.99, 8.862, 23.898], [8.847, 0.347, 13.873], [6.993, 3.613, 23.9], [7.682, 2.072, 19.446], [-0.01, 3.613, 23.897], [-0.007, 4.981, 22.423], [8.744, 7.566, 23.526], [8.744, 6.092, 22.136], [2.909, 2.503, 19.45], [8.793, 3.65, 19.566], [1.546, 8.547, 18.159], [5.394, 2.225, 19.888], [8.901, 10.189, 17.403], [6.432, 10.434, 12.695], [3.5, 4.506, 13.411], [8.552, 6.623, 14.359], [1.65, 3.352, 12.743], [1.186, 3.915, 14.719], [10.01, 0.053, 15.667], [2.032, 5.943, 14.433], [3.115, 10.11, 20.185], [5.604, 4.343, 15.075], [4.544, 7.71, 16.307], [8.106, 8.716, 19.322], [8.268, 2.411, 14.076], [8.713, 0.244, 19.441], [3.534, 7.427, 14.056], [1.494, 0.542, 17.556], [5.845, 8.369, 14.49], [0.011, 6.18, 15.52]]}, "notes_on_the_results": {"known_limit": "Where our DFT code holds a lanthanide's 4f shell in the core, it uses pslibrary's PAW files with an added f projector. That projector was set by agreement with VASP, so a repeat in VASP isn't wholly independent. "}, "run_times": ["melt and quench of 2 cells with the learned potential PET-MAD, 64 runs (164 atoms): 2,552 to 5,030 s each on 4 vCPUs (AMD EPYC, Intel Xeon).", "r²SCAN relaxation in our DFT code, 128 runs (164 atoms): 147 to 1,136 s each on 16 vCPUs (AMD EPYC, Intel Xeon).", "HSE06 single point in our DFT code, 4 runs (164 atoms): 464 to 1,301 s each on 16 vCPUs (AMD EPYC, Intel Xeon)."]}